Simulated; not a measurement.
{"formula": "RbSrFe2Br8", "space_group": "P1", "property": "effective masses", "method": {"name": "r²SCAN+U+rVV10 without spin–orbit coupling or phonons, as the bare bands' conductivity masses, averaged over each edge's carriers at 300 K", "program": "The DFT code and BoltzTraP2 26.3.1"}, "notes": ["A carrier's mass is the harmonic mean over directions.", "The distance to the next band is the least at one k-point, among the states within 0.1 eV of the edge.", "The moments are held in their order, which a real crystal may have lost at 300 K. Another order, even of nearly the same energy, can halve or double a heavy mass.", "Values are capped at 50 mₑ. A heavier mass is only rough, and the interpolation's noise can make it far too light.", "These masses can depend strongly on the U, and with the same U two codes differed by a quarter in one of our tests. Real carriers in such a crystal may hop as small polarons, which are left out.", "The remaining notes are on the crystal's structure and ground state.", "In our tests on five chlorides and bromides, the gap in r²SCAN with a U was up to 1.5 eV too narrow.", "r²SCAN+U+rVV10 can choose the wrong magnetic order, or give one to a crystal that really has none.", "With a U, an order of the d orbitals can distort a crystal far more than it really does."], "caution": "Some of these results are doubtful; see the notes after them.", "values": {"electron_mass_mₑ": 38, "electron_masses_by_direction_mₑ": {"along b": 13, "at 3° from the normal to the bc plane": "over 50", "normal to the ab plane": "over 50"}, "electron_density_of_states_mass_mₑ": 13, "effective_density_of_conduction_states_at_300_K_per_cm3": 1.2e+21, "distance_to_the_next_conduction_band_of_its_spin_eV": 0.01, "hole_mass_mₑ": 29, "hole_masses_by_direction_mₑ": {"along b": 10, "at 3° from the normal to the bc plane": "over 50", "normal to the ab plane": "over 50"}, "hole_density_of_states_mass_mₑ": 12, "effective_density_of_valence_states_at_300_K_per_cm3": 9.8e+20, "distance_to_the_next_valence_band_of_its_spin_eV": 0.54}, "structure": {"cell": {"a": 6.159, "b": 6.469, "c": 11.21, "alpha": 86.59, "beta": 86.35, "gamma": 65.02}, "sites": [["Rb", "1a", 0, 0, 0], ["Sr", "1a", 0.9294, 0.095, 0.4636], ["Fe", "1a", 0.2436, 0.3649, 0.2288], ["Fe", "1a", 0.624, 0.5868, 0.7195], ["Br", "1a", 0.1789, 0.7525, 0.2735], ["Br", "1a", 0.2375, 0.8899, 0.7015], ["Br", "1a", 0.3925, 0.243, 0.0293], ["Br", "1a", 0.4342, 0.1113, 0.4034], ["Br", "1a", 0.5923, 0.238, 0.7035], ["Br", "1a", 0.765, 0.6067, 0.9037], ["Br", "1a", 0.8257, 0.3922, 0.2388], ["Br", "1a", 0.8957, 0.5851, 0.5594]], "relaxed_in": "r²SCAN+U+rVV10 (U = 2.5 eV on Fe)", "starting_structure": "a calculated one from the Alexandria database"}, "ground_state": {"method": "r²SCAN+U+rVV10", "program": "dft", "energy_above_hull_meV_per_atom": 54, "magnetic_order": "antiferromagnetic"}, "notes_on_the_results": {"notes": ["Electrons: 13.3 mₑ along b, 390 at 3° from the normal to the bc plane and 1000 normal to the ab plane, with a harmonic mean of 38.2. Their density-of-states mass, with all bands and valleys, is 13.2 mₑ. At the edge's own wavevector, the next band of its spin lies 0.07 eV higher. Among the states within 0.1 eV of the edge, that vertical distance falls to about 0.01 eV.", "Holes: 10.1 mₑ along b, 180 at 3° from the normal to the bc plane and 5700 normal to the ab plane, with a harmonic mean of 28.5. Their density-of-states mass, with all bands and valleys, is 11.5 mₑ. At the edge's own wavevector, the next band of its spin lies 0.67 eV lower. Among the states within 0.1 eV of the edge, that vertical distance falls to about 0.54 eV.", "The magnetic cell is twice as large as the crystal's primitive cell. That folds the bands, so the next band can be the same one, brought from another wavevector.", "The remaining notes are on the crystal's structure and ground state.", "The crystal's relaxation began in space group P-3 with 12 atoms in the primitive cell, and didn't keep that symmetry."], "on_the_method": {"known_error": "We have no test on magnets or on bands as narrow as its electrons' and holes', whose masses depend strongly on the functional and the U, and whose real carriers often hop as small polarons."}}, "run_times": {"this_property": ["r²SCAN+U+rVV10 single point with band energies, 5 runs (24 atoms, 54 k-points, spin-polarised): from 49 s (bands at 1 k-point) to 8.7 min (bands at 320 k-points) on 16 vCPUs (Intel Xeon), summing to 23 min.", "BoltzTraP2, band interpolation and Boltzmann transport (24 atoms, 12 bands, 101 irreducible k-points): 2 s on 4 vCPUs (AMD EPYC).", "Together these used 6.0 vCPU-hours."]}}